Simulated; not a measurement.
{"material": "amorphous Hf₄₉Y₄₀La₁₁ oxide", "family": "amorphous high-κ oxides", "design": {"base": "Hf", "second": "Y", "second_percent": 40, "third": "La", "third_percent": 11, "fourth": null, "fourth_percent": 0, "nitrogen": 0}, "nominal_atomic_percent": {"Hf": 17.85, "La": 4.01, "O": 63.57, "Y": 14.57}, "method": "One cell of this glass, which learned potentials quenched from the melt and DFT then relaxed. One cell's values scatter about the glass's. Springs kept the hot anions from pairing. So fast a quench leaves more disorder than a real glass has, and the composition may really crystallise or unmix. VASP then calculated the cells in r²SCAN+rVV10 at one k-point, without spin. A cell counts as relaxed if no force is over 0.15 eV/Å. A learned potential proposes how the ions follow a strain or a field, and directions in which it slides are pinned. That can leave one cell's modulus a fifth too high. The moduli are Voigt's averages, an upper bound. Neighbours are counted within 1.32 times the cation's usual distance to its three nearest anions, and their means are over the cations. The mean bond length averages each kind of bond's median. The formation energy is from the elements' crystals and molecules, whose runs had their own cutoff and k-meshes, with no correction. The electrons' responses are plain r²SCAN's. The spectrum is of independent electrons on a finer mesh, with the empty bands raised by HSE06's shift. Tauc's line is fitted where α is 30,000 to 200,000 per cm, and no gap is given where it ends well below the cells' lowest transitions. The index is at 633 nm, from ε∞ in a finite field, with that spectrum's dispersion.", "check_against_measurements": {"summary": "Against measurements on dense films and bulk glasses of oxides and oxynitrides, this method's mean error, and its root-mean-square error in a change, were: density 1% low and 5% (45 cases); Young's modulus 18% low and 21% (29 cases); index 1% high and 3% (34 cases); dielectric constant κ 3% low and 37% (76 cases); Tauc gap 13% low and 23% (31 cases, and 1 with no value). Over amorphous materials of all sorts, they were 1% high and 2% for 50 bond lengths, and 1% high and 13% for 53 coordination numbers. No formation energy or thermal conductivity was compared.", "properties": {"density": {"bar": "met", "least_change_taken_as_resolved": "12%"}, "Young's modulus": {"bar": "missed, with an error in a change of 21% (23% among films), against a bar of 11% and 64% for predicting no change", "least_change_taken_as_resolved": "26%"}, "refractive index": {"bar": "missed, with an error in a change of 4.1% among films, against a bar of 3.5% and 19% for predicting no change", "least_change_taken_as_resolved": "7%"}, "dielectric constant κ": {"bar": "missed, with an error in a change of 37% (45% among films), against a bar of 15% and 90% for predicting no change", "least_change_taken_as_resolved": "57%"}, "Tauc gap": {"bar": "missed, with an error in a change of 23%, against a bar of 9% and 39% for predicting no change", "least_change_taken_as_resolved": "26%"}, "mean bond length": {"bar": "missed, with an error in a change of 2.7% among films, against a bar of 2% and 22% for predicting no change", "least_change_taken_as_resolved": "4%"}, "mean coordination number": {"bar": "missed, with an error in a change of 13% (15% among films), against a bar of 10% and 69% for predicting no change", "least_change_taken_as_resolved": "17%"}}}, "atoms_in_the_cell": {"Hf": 18, "La": 4, "O": 63, "Y": 14}, "density_g_per_cm3": 7.602, "youngs_modulus_gpa": 146.201, "mean_coordination": 6.583, "mean_bond_length_angstrom": 2.242, "formation_energy_ev_per_atom": -3.826, "static_dielectric_constant": 19.116, "refractive_index": 2.06, "tauc_gap_ev": 5.554, "bulk_modulus_gpa": 121.813, "shear_modulus_gpa": 56.233, "electronic_dielectric_constant": 4.126, "hse06_gap_between_levels_at_gamma_ev": 5.324, "failures": [], "structure_from_the_learned_potential": {"cubic_cell_side_angstrom": 10.951, "positions_angstrom": {"Hf": [[8.413, 5.334, 8.847], [8.832, 1.59, 9.198], [10.62, 0.84, 5.156], [6.95, 8.949, 8.678], [6.199, 3.645, 7.273], [8.238, 4.127, 4.198], [1.895, 2.915, 10.192], [10.365, 5.114, 1.045], [8.363, 9.171, 3.099], [4.01, 9.326, 7.383], [6.758, 10.556, 0.602], [0.642, 0.178, 8.136], [10.431, 6.556, 4.327], [5.367, 2.877, 3.862], [1.246, 0.22, 2.232], [5.119, 6.308, 2.661], [9.909, 8.332, 7.73], [4.029, 1.518, 1.124]], "La": [[1.614, 3.652, 3.698], [4.821, 6.009, 9.32], [6.859, 3.648, 0.815], [7.266, 0.552, 5.662]], "O": [[3.801, 9.591, 5.315], [8.062, 8.612, 7.015], [9.442, 3.55, 8.738], [7.621, 5.188, 6.938], [10.345, 0.29, 9.708], [4.578, 4.959, 7.118], [0.646, 3.71, 0.574], [0.179, 1.784, 3.231], [7.407, 10.859, 9.569], [9.203, 2.341, 5.079], [1.638, 4.803, 6.038], [1.266, 10.617, 4.26], [1.246, 2.125, 5.757], [1.617, 7.337, 4.268], [6.719, 3.133, 5.419], [8.386, 6.278, 4.407], [7.247, 1.908, 7.879], [5.849, 10.359, 7.405], [2.241, 4.637, 9.084], [9.086, 4.102, 2.323], [8.541, 2.032, 0.177], [9.219, 10.731, 4.209], [10.14, 6.347, 8.359], [4.765, 10.555, 1.492], [3.894, 10.245, 9.224], [3.839, 2.599, 10.261], [6.279, 4.822, 3.474], [10.377, 10.881, 1.542], [8.415, 9.184, 0.979], [6.572, 4.183, 9.25], [7.266, 2.528, 3.02], [1.448, 2.072, 8.478], [2.681, 7.676, 7.168], [4.723, 3.149, 1.969], [5.715, 5.843, 0.738], [7.06, 6.85, 9.241], [10.678, 10.073, 6.606], [2.34, 10.656, 7.058], [5.964, 8.867, 10.618], [0.448, 5.565, 2.709], [7.018, 9.225, 4.679], [8.633, 5.428, 10.941], [3.078, 7.196, 10.361], [8.878, 8.594, 9.479], [0.3, 6.825, 0.254], [2.949, 1.312, 2.94], [10.196, 4.594, 4.889], [3.294, 5.522, 3.114], [7.349, 10.882, 2.454], [4.652, 2.203, 7.282], [6.689, 7.877, 2.473], [10.072, 1.358, 7.305], [2.051, 1.204, 0.533], [3.963, 7.99, 2.141], [1.649, 9.363, 1.252], [0.601, 8.974, 8.877], [5.301, 0.863, 4.403], [10.642, 7.519, 6.033], [10.009, 8.004, 2.961], [5.384, 7.847, 7.698], [3.663, 3.171, 4.919], [5.897, 1.41, 0.158], [5.063, 7.138, 4.602]], "Y": [[9.112, 1.548, 2.315], [3.245, 6.219, 5.464], [10.449, 9.306, 0.038], [1.427, 8.944, 5.669], [1.874, 7.2, 2.093], [6.905, 7.162, 5.758], [7.442, 7.296, 0.449], [3.161, 0.831, 5.152], [10.575, 3.541, 6.745], [5.131, 9.401, 3.542], [3.657, 9.126, 0.155], [2.866, 3.429, 7.162], [5.341, 1.026, 8.94], [1.366, 6.706, 9.146]]}}, "structure_relaxed_by_dft": {"cubic_cell_side_angstrom": 10.957, "positions_angstrom": {"Hf": [[8.42, 5.323, 8.859], [8.843, 1.574, 9.204], [10.626, 0.841, 5.16], [6.959, 8.952, 8.675], [6.208, 3.648, 7.27], [8.246, 4.132, 4.199], [1.89, 2.916, 10.191], [10.376, 5.121, 1.056], [8.372, 9.185, 3.098], [4.016, 9.338, 7.383], [6.767, 10.572, 0.591], [0.647, 0.17, 8.151], [10.445, 6.558, 4.344], [5.369, 2.884, 3.859], [1.237, 0.223, 2.235], [5.125, 6.327, 2.665], [9.919, 8.337, 7.736], [4.029, 1.517, 1.105]], "La": [[1.605, 3.657, 3.694], [4.823, 6.01, 9.331], [6.861, 3.664, 0.825], [7.258, 0.56, 5.663]], "O": [[3.792, 9.596, 5.318], [8.072, 8.601, 7.015], [9.459, 3.538, 8.765], [7.659, 5.159, 6.939], [10.36, 0.292, 9.725], [4.596, 4.964, 7.109], [0.685, 3.741, 0.595], [0.173, 1.786, 3.232], [7.412, 10.869, 9.554], [9.198, 2.344, 5.082], [1.629, 4.815, 6.046], [1.251, 10.625, 4.266], [1.243, 2.125, 5.751], [1.617, 7.338, 4.273], [6.715, 3.145, 5.406], [8.396, 6.272, 4.417], [7.258, 1.915, 7.869], [5.848, 10.365, 7.398], [2.266, 4.643, 9.096], [9.087, 4.098, 2.319], [8.534, 2.004, 0.178], [9.212, 10.732, 4.232], [10.133, 6.354, 8.386], [4.788, 10.567, 1.474], [3.9, 10.255, 9.235], [3.835, 2.574, 10.238], [6.285, 4.831, 3.465], [10.359, 10.859, 1.571], [8.413, 9.191, 0.982], [6.569, 4.184, 9.252], [7.257, 2.524, 3.015], [1.411, 2.094, 8.473], [2.688, 7.683, 7.183], [4.711, 3.145, 1.963], [5.719, 5.853, 0.734], [7.084, 6.848, 9.239], [10.692, 10.072, 6.622], [2.349, 10.672, 7.074], [5.982, 8.875, 10.609], [0.439, 5.577, 2.721], [7.024, 9.22, 4.683], [8.64, 5.425, 10.951], [3.083, 7.197, 10.379], [8.88, 8.618, 9.484], [0.288, 6.838, 0.265], [2.953, 1.28, 2.927], [10.208, 4.59, 4.883], [3.3, 5.532, 3.115], [7.345, 10.886, 2.458], [4.657, 2.206, 7.267], [6.69, 7.885, 2.474], [10.075, 1.346, 7.303], [2.03, 1.219, 0.53], [3.971, 8.009, 2.148], [1.662, 9.378, 1.268], [0.607, 8.979, 8.89], [5.295, 0.87, 4.397], [10.672, 7.509, 6.059], [10.012, 8.003, 2.974], [5.39, 7.849, 7.713], [3.653, 3.178, 4.912], [5.901, 1.424, 0.148], [5.065, 7.15, 4.604]], "Y": [[9.104, 1.545, 2.326], [3.25, 6.22, 5.467], [10.454, 9.295, 0.05], [1.436, 8.948, 5.671], [1.883, 7.21, 2.096], [6.906, 7.161, 5.762], [7.453, 7.301, 0.443], [3.156, 0.84, 5.152], [10.564, 3.537, 6.753], [5.141, 9.424, 3.541], [3.666, 9.128, 0.16], [2.863, 3.436, 7.164], [5.341, 1.034, 8.936], [1.371, 6.715, 9.152]]}}, "run_times": ["melt and quench on the learned potential PET-MAD-S 1.6 (with VASP's single points, to correct its pressure), 6 runs (96 to 99 atoms): 5,797 to 10,311 s each on 4 vCPUs (AMD EPYC).", "r²SCAN+rVV10 relaxation in VASP, 6 runs (96 to 99 atoms): 263 to 1,252 s each on 16 vCPUs (AMD EPYC, Intel Xeon).", "r²SCAN response to a field in VASP, 4 runs (96 to 99 atoms): 1,562 to 2,295 s each on 16 vCPUs (AMD EPYC, Intel Xeon).", "r²SCAN+rVV10 force constants in VASP, 4 runs (96 to 99 atoms): 520 to 931 s each on 16 vCPUs (AMD EPYC, Intel Xeon).", "r²SCAN+rVV10 elastic constants in VASP, 6 runs (96 to 99 atoms): 943 to 2,938 s each on 16 vCPUs (AMD EPYC, Intel Xeon).", "HSE06 levels in VASP, 4 runs (96 to 99 atoms): 229 to 458 s each on 16 vCPUs (AMD EPYC, Intel Xeon).", "r²SCAN optical spectrum in VASP, 4 runs (96 to 99 atoms): 640 to 1,844 s each on 16 vCPUs (AMD EPYC, Intel Xeon)."]}